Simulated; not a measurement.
{"formula": "Y2InC", "space_group": "P6_3/mmc", "property": "orbital make-up of the electronic states", "method": {"name": "r²SCAN, with Löwdin's projections of the states", "program": "our DFT code", "known_error": "In our tests on 61 crystals, our DFT code and VASP agreed within 0.05 eV on a centre and 1 point on a share nine times in ten, but another choice of orbitals often changes a share by 10 to 60% of itself, and typically moves a centre by 0.1 eV, or by 0.3 for an early metal's d and 0.7 for a metal's p."}, "notes": ["Our DFT code projects the states on free atoms' orbitals, made orthogonal by Löwdin's method, and our own script averages over energy, so counts and shares are approximate.", "A shell's centre is the mean energy of the middle 80% of its filled states, over all its element's atoms, and its marks are the means around their 10% and 90% points. Its count includes its share of the bonds, so a formally empty shell has one too.", "Energies are from the Fermi level, and states are counted down to −17 eV. A shell may have gaps between its marks, so its centre is a mean and needn't be a level. Weight in a distant band can pull a mark far out, and the centre too.", "Densities of states are of both spins, and are converged to about 5%, except beside narrow peaks and in dips. Those at the Fermi level are averaged over about 0.1 eV, so beside a steep edge they take in its tail.", "The rest of the states lies in shells that aren't named, such as most elements' outer s, or in no orbital, as between the atoms. Most metals' empty p shells aren't projected on, so their neighbours' counts and shares take in part of that weight.", "The d shell of Y is wide enough to take in part of the neighbours' states, so its weight in the filled states and at the Fermi level can be too high.", "These states are calculated without spin–orbit coupling, which would split In 5p."], "values": {"filled_shells": {"Y 4d": {"electrons_per_atom": 1.8, "centre_eV": null, "lower_mark_eV": null, "upper_mark_eV": -0.3}, "In 5s": {"electrons_per_atom": 1.3, "centre_eV": -4.73, "lower_mark_eV": -6.6, "upper_mark_eV": -2.2}, "In 5p": {"electrons_per_atom": 2.2, "centre_eV": -1.32, "lower_mark_eV": null, "upper_mark_eV": -0.1}, "C 2p": {"electrons_per_atom": 3.4, "centre_eV": -1.57, "lower_mark_eV": -2.6, "upper_mark_eV": -0.8}}, "states_at_the_fermi_level_per_eV_per_atom": 0.61, "mean_states_per_eV_per_atom_in_ranges_from_the_fermi_level": {"−1.5 to 0 eV": 0.9, "−0.3 to 0 eV": 0.9, "0 to 0.3 eV": 0.29, "0 to 1.5 eV": 0.39}, "shares_at_the_fermi_level_percent": {"In 5p": 46, "Y 4d": 40, "C 2p": 5, "In 5s": 2, "the rest": 6}, "states_at_the_fermi_level_per_eV_per_atom_of_its_element": {"Y 4d": 0.49, "In 5s": 0.06, "In 5p": 1.12, "C 2p": 0.12}}, "structure": {"cell": {"a": 3.613, "c": 16.254}, "sites": [["Y", "4f", "1/3", "2/3", 0.5832], ["In", "2c", "1/3", "2/3", 0.25], ["C", "2a", 0, 0, 0]], "relaxed_in": "r²SCAN", "starting_structure": "a calculated one from the Alexandria database"}, "ground_state": {"method": "r²SCAN", "program": "our DFT code", "energy_above_hull_meV_per_atom": 91, "magnetic_order": "none"}, "notes_on_the_results": {"notes": ["Part of Y 4d lies far down, among the s bands, which pull its lower mark down to −7.5 eV, and can pull its centre too, which comes out at −2.01 eV, so neither is given as a value.", "Part of In 5p lies far down, among the s bands, which pull its lower mark down to −5.0 eV, so that isn't given as a value.", "Within 1.5 eV of the Fermi level the density of states, per eV and atom and averaged over about 0.1 eV, is highest (1.59) at −1.10 eV. It stays above half of that from −1.68 to −0.98 eV, which reaches beyond those 1.5 eV. Within 1.5 eV of the Fermi level it is lowest (0.25) at +0.15 eV."]}, "run_times": {"this_property": ["Our DFT code, r²SCAN single point with density of states (8 atoms, 363 k-points, 1,764-point k-mesh for the density of states, spin-polarised): 12 s on 16 vCPUs (AMD EPYC)."]}}